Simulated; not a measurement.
{"formula": "Li3VO4", "space_group": "Pnma", "property": "spin–orbit splittings at the band edges", "method": {"name": "r²SCAN with spin–orbit coupling", "program": "dft", "known_error": "In our tests on 11 semiconductors with no atom heavier than tellurium, r²SCAN's split-off energies were typically 5% under the measured ones (in Carrier and Wei, arXiv:cond-mat/0403409), while its gaps are usually too narrow, and its spin splittings have had only one test against measurement (Sakano et al., arXiv:1205.3005)."}, "notes": ["The bands, and so the gap, were made self-consistent with spin–orbit coupling, with no atom moved.", "The crystal has an inversion, which with time reversal keeps every level twofold, so no band's spins are split.", "Coordinates of k are in the reciprocal axes of the conventional cell.", "The remaining notes are on the crystal's structure and ground state.", "In a chromate or an alkali metal's vanadate, the gap in r²SCAN can be too wide, as four were by 15 to 23% in our tests."], "values": {"r²SCAN_gap_without_the_coupling_eV": 4.35, "r²SCAN_gap_with_the_coupling_eV": 4.34, "valence_top_at": "Γ", "conduction_bottom_at": "near k = (0, 0.29, 0.46)", "valence_spin_splitting_meV": 0, "valence_spin_splitting_coefficient_α_eV_Å": 0, "conduction_spin_splitting_meV": 0, "conduction_spin_splitting_coefficient_α_eV_Å": 0}, "measured": ["Measured on Li3VO4 (Pmn21): optical gap 3.87 eV (single crystal, UV-visible transmission edge)."], "structure": {"cell": {"a": 10.795, "b": 6.294, "c": 5.052}, "sites": [["Li", "4c", 0.079, 0.25, 0.1931], ["Li", "8d", 0.1665, 0.5042, 0.812], ["V", "4c", 0.4141, 0.25, 0.8169], ["O", "4c", 0.0635, 0.25, 0.7942], ["O", "4c", 0.4137, 0.25, 0.157], ["O", "8d", 0.1616, 0.5275, 0.2073]], "relaxed_in": "r²SCAN", "starting_structure": "a calculated one from the Materials Project"}, "ground_state": {"method": "r²SCAN", "program": "dft", "energy_above_hull_meV_per_atom": 5, "magnetic_order": "none"}, "notes_on_the_results": {"notes": ["Without the coupling, neither edge is a threefold level that lies clear of the other bands, so no split-off energy is given.", "The remaining notes are on the crystal's structure and ground state.", "The crystal lies 5 meV per atom above another structure of this formula, a measured one (COD 1528868) in space group Pmn2_1."]}, "run_times": {"this_property": ["r²SCAN+SOC single point with band energies (32 atoms, 36 k-points, with a search for the band edges over many further k-points): 22 s on 16 vCPUs (AMD EPYC)."]}}